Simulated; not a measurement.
{"material": "amorphous SiO₂/largely crystalline HfO₂ with an oxide layer of 75% Po and 25% In", "family": "dipole layers between amorphous silica and largely crystalline hafnia", "design": {"dopant": "Po", "codopant": "In", "share": 25}, "added_cations_1e14_per_cm2": {"In": 1.81, "Po": 5.44}, "method": "Learned potentials made this structure. NEP89 quenched the two films, and PET-MAD relaxed them, and then, with every mass set to 25 u, melted the middle of the stack at 5000 K, held it at 3200 K for 4.5 ps, cooled it to 1400 K in 9 ps and then to 100 K, and relaxed it. r²SCAN at 500 eV (PAW, Γ point, dipole correction) then relaxed it for up to 12 steps, towards 0.12 eV/Å. Atoms tagged 0 stayed where the potentials put them, and those tagged 2 moved as one body. The undoped stacks' and crystalline oxides' values were calculated beforehand in the DFT code, with the same PAW files. A threshold shift is the vacuum step of a blank, which is the same stack with a layer of HfO₂, less this stack's.", "check_against_measurements": "This method missed its check: for six elements, differences between mean shifts were 0.32 V off, where 0.25 was allowed and predicting no change gives 0.44. That supports a large change's direction, and not its size. The other quantities are unchecked. No measured shift was compared for In. No measured shift was compared for Po.", "limits": "There is no silicon channel, gate metal or fixed charge, and the layer was put at the interface by hand. The potentials have no explicit long-range electrostatics. PET-MAD's energies favour large dipoles more than r²SCAN's do, so it probably exaggerates differences between layers. The slab's free faces can set its gap. The melt's height is fixed by an assumed volume for each oxide, which the added thickness mostly repeats.", "note": "This is one small glass. Its step scatters from glass to glass by 0.6 to 1.2 V, depending on the layer, so only the mean of many is a prediction. A state's shares are as the DFT code divides it among the atoms, and another division would give other shares.", "zero_of_the_shifts": "The blank only adds HfO₂ to HfO₂, which should shift nothing, yet its vacuum step lies 0.26 ± 0.05 V from that of the stack with no layer, for an unknown cause. So the zero of these shifts is unsure by about that much, and those from the blank were mostly more negative than the measured ones.", "threshold_shift_of_all_cells_V": {"mean": -0.716, "standard_error": 0.068, "cells": 125, "mean_from_the_stack_with_no_layer": -0.455}, "r2SCAN": {"vacuum_step_hafnia_less_silica_eV": -1.27, "slab_gap_eV": 3.071, "highest_filled_state_shares": {"O": 0.94, "Si": 0.0, "Hf": 0.04, "In": 0.01, "Po": 0.01}, "lowest_empty_state_shares": {"O": 0.47, "Si": 0.0, "Hf": 0.07, "In": 0.06, "Po": 0.39}, "threshold_shift_V": 0.522, "largest_force_left_eV_per_angstrom": 2.487, "dopants": {"In": {"effective_coordination_number": 4.77, "oxygen_bond_angstrom": 2.105, "share_of_its_oxygens_on_Si": 0.1, "share_of_its_oxygens_on_Hf": 0.6}, "Po": {"effective_coordination_number": 3.94, "oxygen_bond_angstrom": 2.107, "share_of_its_oxygens_on_Si": 0.3, "share_of_its_oxygens_on_Hf": 0.45}}, "Si_O_Si_bridges": 43, "oxygens_on_one_Si": 10, "O_O_bonds": 0}, "structure_from_the_learned_potentials": {"cell_angstrom": [10.5, 10.5, 29.0], "elements": "O Si Si O Si Si O O O O O O O O Si Si O Si O O Si O Si O O O O O O O O O Si Si Si Si O Si O O O O O O O O O Si Si Si O O Si O Si Si Si O O Si O Si O O O O O O O O Si O O O O Hf O Hf Hf O O Hf O O Hf O O O O O O O O O Hf O O O O Hf Hf O Hf Hf Hf O O Hf O Hf O O Hf Hf Hf O Hf O Hf Hf O Hf O O O O O O O O O O O O Hf O O Hf O O Hf Hf O O In O O O Po O Po O Po In O O O Po O O O O O O Po O Po", "tags": "00111101010010011110101010000111100000111001111110000100010111100000100121211221211121122222111212121221122221222221121211111112212111122221121211111111111111111111111", "positions_angstrom": [[3.792, 8.636, 7.46], [7.759, 6.128, 5.727], [9.847, 1.148, 9.293], [9.752, 8.392, 12.793], [0.366, 8.612, 8.83], [3.147, 8.882, 10.274], [2.529, 9.743, 5.531], [4.438, 5.017, 9.667], [0.84, 8.974, 7.334], [9.814, 7.366, 8.784], [9.82, 1.981, 7.862], [0.315, 0.647, 5.842], [1.726, 8.258, 9.675], [5.934, 2.507, 5.436], [5.158, 8.145, 8.201], [7.328, 0.6, 11.075], [8.48, 1.264, 10.139], [3.186, 1.157, 8.858], [6.852, 1.674, 12.178], [5.305, 6.587, 7.819], [0.838, 2.508, 11.668], [7.894, 6.068, 7.338], [5.474, 4.079, 10.533], [7.062, 10.428, 5.39], [6.174, 2.967, 9.598], [6.581, 5.103, 5.278], [7.075, 1.338, 7.588], [5.059, 8.904, 5.153], [7.426, 7.683, 5.318], [4.618, 8.295, 9.727], [3.099, 8.602, 11.826], [6.16, 0.379, 9.975], [8.076, 5.664, 11.184], [0.003, 4.905, 5.866], [1.467, 10.311, 6.615], [2.9, 5.617, 5.66], [6.392, 8.9, 7.458], [5.436, 4.038, 5.744], [4.466, 3.472, 11.67], [7.299, 8.023, 13.894], [7.749, 9.765, 11.842], [0.161, 3.307, 5.712], [8.515, 2.015, 5.54], [6.633, 4.902, 11.296], [4.407, 5.221, 15.547], [0.38, 1.952, 10.23], [3.034, 2.566, 9.639], [9.318, 9.576, 16.91], [6.06, 1.538, 8.829], [7.073, 1.446, 5.97], [10.377, 5.223, 7.464], [4.625, 1.343, 8.168], [3.629, 8.592, 5.824], [8.71, 5.228, 9.733], [6.535, 8.962, 5.819], [9.963, 1.967, 6.242], [4.356, 5.309, 8.083], [2.286, 1.747, 12.034], [9.2, 5.596, 5.144], [3.011, 2.982, 11.21], [3.131, 10.459, 9.915], [8.148, 8.36, 12.5], [10.188, 10.048, 9.286], [1.372, 5.433, 5.192], [4.016, 4.548, 5.073], [2.956, 5.472, 7.285], [5.168, 4.098, 7.359], [2.117, 0.875, 7.689], [10.298, 2.351, 12.856], [3.246, 7.139, 5.252], [9.157, 5.873, 8.317], [9.608, 8.31, 17.944], [4.237, 7.314, 23.927], [5.809, 3.964, 17.93], [0.74, 10.128, 23.882], [4.874, 2.317, 18.847], [6.613, 1.257, 19.19], [0.739, 3.508, 22.392], [4.24, 8.76, 22.405], [4.418, 7.729, 16.158], [5.992, 4.923, 21.911], [0.97, 7.692, 18.639], [7.506, 8.877, 20.073], [4.364, 3.924, 20.152], [4.239, 3.507, 22.395], [10.315, 9.509, 15.663], [8.585, 1.02, 14.543], [5.991, 10.173, 21.921], [0.738, 4.874, 23.868], [7.737, 10.127, 23.882], [7.741, 4.875, 23.868], [2.49, 4.922, 21.912], [8.03, 6.028, 19.248], [7.752, 9.357, 16.67], [2.222, 4.548, 19.15], [7.737, 2.07, 23.923], [4.802, 1.564, 16.958], [7.737, 7.314, 23.926], [7.667, 3.716, 20.318], [5.988, 6.17, 23.498], [5.033, 3.444, 15.982], [4.237, 2.068, 23.926], [0.739, 8.762, 22.408], [9.462, 4.663, 19.795], [6.137, 4.998, 19.689], [2.49, 2.393, 22.11], [9.489, 7.647, 22.116], [7.739, 8.761, 22.406], [9.488, 10.174, 21.926], [5.842, 10.058, 19.824], [5.988, 7.647, 22.115], [2.488, 10.174, 21.923], [9.488, 6.168, 23.498], [9.487, 0.926, 23.507], [2.489, 6.169, 23.498], [0.8, 1.125, 19.632], [6.102, 8.695, 15.632], [0.739, 2.07, 23.922], [7.437, 7.74, 18.373], [5.988, 0.922, 23.504], [2.248, 0.087, 14.678], [3.967, 7.892, 18.187], [7.199, 6.848, 16.432], [2.874, 6.465, 19.186], [0.775, 3.767, 20.322], [2.064, 7.424, 17.011], [3.226, 2.786, 15.301], [9.488, 2.395, 22.112], [4.243, 10.126, 23.879], [8.826, 4.106, 15.499], [4.24, 4.873, 23.868], [4.191, 8.842, 20.234], [0.966, 8.827, 20.282], [2.916, 2.808, 18.296], [2.312, 10.423, 19.923], [9.49, 4.922, 21.91], [5.987, 2.394, 22.111], [7.738, 3.509, 22.393], [2.49, 7.648, 22.115], [0.322, 5.891, 19.013], [2.675, 6.114, 15.668], [2.489, 0.924, 23.505], [9.792, 6.631, 14.878], [0.739, 7.314, 23.926], [0.317, 3.902, 15.895], [5.129, 9.792, 14.415], [1.763, 4.769, 17.08], [5.636, 6.743, 18.887], [0.108, 0.402, 14.171], [9.528, 3.151, 18.418], [9.296, 1.382, 19.403], [2.116, 7.488, 14.175], [8.007, 2.686, 13.552], [3.364, 9.153, 13.718], [6.348, 3.093, 14.64], [4.125, 0.866, 19.983], [9.554, 0.498, 17.622], [2.634, 1.278, 16.432], [1.35, 5.059, 14.437], [0.621, 1.853, 15.61], [5.717, 9.08, 17.963], [9.001, 5.255, 12.463], [1.656, 3.944, 11.407], [7.796, 7.252, 11.341], [0.484, 6.572, 13.167], [2.549, 9.422, 18.243], [7.914, 5.868, 14.783]]}, "structure_after_r2SCAN": {"cell_angstrom": [10.5, 10.5, 29.0], "elements": "O Si Si O Si Si O O O O O O O O Si Si O Si O O Si O Si O O O O O O O O O Si Si Si Si O Si O O O O O O O O O Si Si Si O O Si O Si Si Si O O Si O Si O O O O O O O O Si O O O O Hf O Hf Hf O O Hf O O Hf O O O O O O O O O Hf O O O O Hf Hf O Hf Hf Hf O O Hf O Hf O O Hf Hf Hf O Hf O Hf Hf O Hf O O O O O O O O O O O O Hf O O Hf O O Hf Hf O O In O O O Po O Po O Po In O O O Po O O O O O O Po O Po", "tags": "00111101010010011110101010000111100000111001111110000100010111100000100121211221211121122222111212121221122221222221121211111112212111122221121211111111111111111111111", "positions_angstrom": [[3.792, 8.636, 7.46], [7.759, 6.128, 5.727], [9.843, 1.133, 9.276], [9.826, 8.104, 12.64], [0.39, 8.602, 8.844], [3.169, 8.872, 10.35], [2.529, 9.743, 5.531], [4.42, 4.985, 9.663], [0.84, 8.974, 7.334], [9.828, 7.348, 8.814], [9.82, 1.981, 7.862], [0.315, 0.647, 5.842], [1.73, 8.271, 9.73], [5.934, 2.507, 5.436], [5.158, 8.145, 8.201], [7.358, 0.445, 10.989], [8.473, 1.266, 10.13], [3.19, 1.131, 8.86], [6.798, 1.388, 12.165], [5.305, 6.587, 7.819], [0.808, 2.44, 11.668], [7.894, 6.068, 7.338], [5.413, 4.012, 10.525], [7.062, 10.428, 5.39], [6.137, 2.879, 9.644], [6.581, 5.103, 5.278], [7.075, 1.338, 7.588], [5.059, 8.904, 5.153], [7.426, 7.683, 5.318], [4.614, 8.275, 9.731], [3.172, 8.65, 11.912], [6.205, 0.244, 9.876], [8.043, 5.505, 11.11], [0.003, 4.905, 5.866], [1.467, 10.311, 6.615], [2.9, 5.617, 5.66], [6.392, 8.9, 7.458], [5.436, 4.038, 5.744], [4.418, 3.441, 11.691], [7.324, 7.952, 13.738], [7.944, 9.621, 11.658], [0.161, 3.307, 5.712], [8.515, 2.015, 5.54], [6.594, 4.796, 11.285], [4.28, 5.003, 15.811], [0.379, 1.932, 10.209], [3.024, 2.54, 9.65], [9.44, 9.232, 16.702], [6.06, 1.481, 8.822], [7.073, 1.446, 5.97], [10.377, 5.223, 7.464], [4.625, 1.343, 8.168], [3.629, 8.592, 5.824], [8.698, 5.12, 9.67], [6.535, 8.962, 5.819], [9.963, 1.967, 6.242], [4.356, 5.309, 8.083], [2.252, 1.688, 12.036], [9.2, 5.596, 5.144], [2.977, 2.922, 11.225], [3.153, 10.441, 9.92], [8.228, 8.207, 12.371], [10.181, 10.034, 9.283], [1.372, 5.433, 5.192], [4.016, 4.548, 5.073], [2.956, 5.472, 7.285], [5.168, 4.098, 7.359], [2.117, 0.875, 7.689], [10.251, 2.194, 12.811], [3.246, 7.139, 5.252], [9.157, 5.873, 8.317], [9.716, 7.924, 17.669], [4.272, 6.991, 23.686], [5.952, 3.68, 17.77], [0.774, 9.805, 23.641], [5.033, 2.032, 18.674], [6.727, 0.917, 18.979], [0.774, 3.185, 22.151], [4.274, 8.437, 22.164], [4.461, 7.747, 15.715], [6.026, 4.6, 21.669], [1.076, 7.377, 18.423], [7.552, 8.562, 19.853], [4.423, 3.64, 19.951], [4.273, 3.184, 22.153], [10.309, 9.182, 15.366], [8.632, 0.802, 14.487], [6.026, 9.85, 21.679], [0.773, 4.551, 23.626], [7.771, 9.804, 23.64], [7.776, 4.552, 23.626], [2.524, 4.599, 21.67], [8.09, 5.721, 18.963], [7.849, 9.165, 16.597], [2.345, 4.243, 19.096], [7.771, 1.747, 23.682], [4.918, 1.322, 16.778], [7.771, 6.992, 23.684], [7.734, 3.404, 20.056], [6.023, 5.847, 23.256], [5.092, 3.199, 15.849], [4.272, 1.745, 23.684], [0.774, 8.439, 22.166], [9.502, 4.385, 19.574], [6.212, 4.76, 19.469], [2.524, 2.07, 21.868], [9.524, 7.324, 21.874], [7.774, 8.438, 22.164], [9.522, 9.851, 21.684], [5.895, 9.745, 19.597], [6.023, 7.324, 21.873], [2.523, 9.851, 21.681], [9.523, 5.846, 23.256], [9.522, 0.603, 23.265], [2.523, 5.846, 23.256], [0.993, 0.834, 19.353], [6.204, 8.697, 15.405], [0.774, 1.747, 23.68], [7.502, 7.475, 18.117], [6.023, 0.6, 23.262], [2.251, -0.264, 14.641], [4.059, 7.573, 17.782], [7.155, 6.672, 16.221], [2.991, 6.148, 18.854], [0.76, 3.35, 20.076], [2.096, 7.075, 16.715], [3.325, 2.522, 15.071], [9.522, 2.072, 21.87], [4.278, 9.803, 23.638], [8.557, 3.9, 15.414], [4.274, 4.55, 23.626], [4.208, 8.555, 19.969], [1.029, 8.544, 20.024], [3.078, 2.615, 18.056], [2.462, 10.041, 19.665], [9.524, 4.599, 21.668], [6.022, 2.071, 21.869], [7.772, 3.186, 22.151], [2.524, 7.325, 21.874], [0.425, 5.691, 19.129], [2.386, 5.524, 15.533], [2.523, 0.602, 23.263], [9.629, 6.442, 14.767], [0.774, 6.991, 23.685], [-0.1, 3.502, 16.185], [5.173, 9.867, 14.312], [1.514, 4.404, 17.082], [5.708, 6.478, 18.616], [0.176, 0.184, 14.058], [9.677, 2.952, 17.985], [9.537, 1.147, 19.108], [2.138, 6.94, 13.988], [8.002, 2.472, 13.437], [3.455, 8.656, 13.949], [6.281, 3.125, 14.342], [4.202, 0.591, 19.75], [9.843, 0.111, 17.443], [2.707, 1.092, 16.268], [0.958, 4.567, 14.462], [0.681, 1.598, 15.521], [5.761, 8.827, 17.727], [8.955, 5.008, 12.359], [1.618, 3.89, 11.445], [7.787, 7.087, 11.26], [0.364, 6.174, 13.092], [2.65, 9.08, 17.948], [7.767, 5.673, 14.623]]}, "run_times": ["melt and quench of 2 cells with the learned potential PET-MAD, 64 runs (167 atoms): 2,156 to 4,934 s each on 4 vCPUs (AMD EPYC, Intel Xeon).", "r²SCAN relaxation, 125 runs (167 atoms): 555 to 2,486 s each on 16 vCPUs (AMD EPYC, Intel Xeon).", "HSE06 single point, 4 runs (167 atoms): 668 to 1,699 s each on 16 vCPUs (AMD EPYC, Intel Xeon)."]}